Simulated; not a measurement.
{"formula": "Ag2SiS3", "space_group": "P2_1/c", "property": "Seebeck coefficient against doping and temperature", "of": {"carriers": "electrons"}, "method": {"name": "Boltzmann equation at a constant relaxation time, on r²SCAN's bands with spin–orbit coupling", "program": "The DFT code and BoltzTraP2 26.3.1", "known_error": "In our only tests with gaps over 1 eV in r²SCAN, on three oxides and TiCoSb, whose gaps reach 2.2 eV, it fell short of all 14 measured coefficients, typically by a third. Our checks add no k-points between the lines that a note describes, so a value can occasionally be off by several times what they show, above all where many bands cross near an edge, as in a supercell."}, "notes": ["Each mass is that of one parabolic band with as many electrons and the same conductivity or Seebeck coefficient.", "The values without an axis are for grains of all orientations side by side. In so low a symmetry the axes are the conductivity's principal ones, which are found anew at each doping and temperature.", "While one sign of carrier conducts, the coefficient depends on how the relaxation time changes with energy, and not on its length. The second set of values has scattering in proportion to the density of states, which in doped crystals missed measurements by more, nearly always falling short, and sometimes had the wrong sign.", "Doping only moves the Fermi level in the static crystal's bands, which is crude at 10²¹ per cm³. Phonon drag and polarons are left out, and whether the crystal can be so doped or so heated isn't calculated.", "The remaining notes are on the crystal's structure and ground state.", "r²SCAN puts Cu's and Ag's filled d levels too high, so such a compound's gap is typically 0.6 to 1.1 eV too narrow, and can close."], "caution": "Some of these results are doubtful; see the notes after them.", "structure": {"cell": {"a": 6.64, "b": 6.655, "c": 13.234, "beta": 118.14}, "sites": [["Ag", "4e", 0.0109, 0.1094, 0.3932], ["Ag", "4e", 0.2572, 0.5299, 0.7519], ["Si", "4e", 0.3441, 0.6547, 0.4992], ["S", "4e", 0.0582, 0.7493, 0.3481], ["S", "4e", 0.3483, 0.1704, 0.0204], ["S", "4e", 0.3896, 0.7024, 0.1494]], "relaxed_in": "r²SCAN", "starting_structure": "a calculated one from the Materials Project"}, "values": {"net_doping_per_cm3": [1e+18, 1e+19, 1e+20, 1e+21], "seebeck_coefficient_microvolt_per_K": {"300 K": [-326, -147, -40, null], "600 K": [-418, -227, -80, null], "900 K": [-476, -282, -120, null]}, "seebeck_coefficient_with_scattering_by_density_of_states_microvolt_per_K": {"300 K": [-279, -106, -16, null], "600 K": [-364, -176, -36, null], "900 K": [-415, -221, -57, null]}, "seebeck_coefficient_by_axis_microvolt_per_K": {"best conducting": {"300 K": [-326, -146, -41, null], "600 K": [-418, -227, -81, null], "900 K": [-476, -282, -122, null]}, "second": {"300 K": [-326, -146, -40, null], "600 K": [-417, -226, -77, null], "900 K": [-474, -279, -116, null]}, "third": {"300 K": [-327, -147, -41, null], "600 K": [-419, -228, -80, null], "900 K": [-477, -283, -120, null]}}, "conductivity_over_relaxation_time_1e18_per_ohm_m_s": {"300 K": [0.099, 0.97, 8.0, null], "600 K": [0.093, 0.91, 7.7, null], "900 K": [0.085, 0.83, 7.2, null]}, "conductivity_over_relaxation_time_by_axis_1e18_per_ohm_m_s": {"best conducting": {"300 K": [0.11, 1.1, 8.7, null], "600 K": [0.1, 0.99, 8.4, null], "900 K": [0.093, 0.91, 7.9, null]}, "second": {"300 K": [0.1, 0.97, 7.9, null], "600 K": [0.093, 0.91, 7.6, null], "900 K": [0.085, 0.83, 7.0, null]}, "third": {"300 K": [0.09, 0.87, 7.3, null], "600 K": [0.084, 0.82, 7.0, null], "900 K": [0.078, 0.76, 6.6, null]}}, "undoped_seebeck_coefficient_microvolt_per_K": {"900 K": -900}, "undoped_seebeck_coefficient_with_scattering_by_density_of_states_microvolt_per_K": {"900 K": -998}, "undoped_seebeck_coefficient_by_axis_microvolt_per_K": {"best conducting": {"900 K": -907}, "second": {"900 K": -907}, "third": {"900 K": -886}}, "undoped_conductivity_over_relaxation_time_1e18_per_ohm_m_s": {"900 K": 0.0001}, "undoped_conductivity_over_relaxation_time_by_axis_1e18_per_ohm_m_s": {"best conducting": {"900 K": 0.00011}, "second": {"900 K": 9.9e-05}, "third": {"900 K": 9.2e-05}}, "undoped_carriers_of_each_sign_per_cm3": {"900 K": 1100000000000000.0}, "fermi_level_above_the_conduction_band_bottom_eV": {"300 K": [-0.03, 0.05, 0.25, null], "600 K": [-0.12, 0.01, 0.24, null], "900 K": [-0.24, -0.05, 0.22, null]}, "conductivity_mass_in_electron_masses": {"300 K": [0.28, 0.29, 0.35, null], "600 K": [0.3, 0.31, 0.37, null], "900 K": [0.33, 0.34, 0.39, null]}, "seebeck_mass_in_electron_masses": {"300 K": [0.27, 0.27, 0.29, null], "600 K": [0.28, 0.28, 0.3, null], "900 K": [0.29, 0.29, 0.32, null]}, "highest_power_factor_over_relaxation_time_1e10_W_per_m_K2_s": {"300 K": 2.1, "600 K": null, "900 K": 14}, "doping_at_that_power_factor_per_cm3": {"300 K": 1e+19, "600 K": null, "900 K": 5e+20}, "seebeck_coefficient_at_that_power_factor_microvolt_per_K": {"300 K": -132, "600 K": null, "900 K": -79}, "with_a_coefficient_of_at_least_100_microvolt_per_K": {"highest_power_factor_over_relaxation_time_1e10_W_per_m_K2_s": {"900 K": 10}, "doping_at_that_power_factor_per_cm3": {"900 K": 9e+19}, "seebeck_coefficient_at_that_power_factor_microvolt_per_K": {"900 K": -128}}, "gap_of_these_bands_eV": 1.83}, "ground_state": {"method": "r²SCAN", "program": "dft", "energy_above_hull_meV_per_atom": 3, "magnetic_order": "none"}, "notes_on_the_results": {"notes": ["The bands have a gap of 1.83 eV, against a gap of 1.85 eV without spin–orbit coupling.", "Within 0.3 eV of their bottom, the conduction bands have minima at Γ (one valley).", "The sums count the calculated bands' states within 1.2 eV of the band edges, with BoltzTraP2's limit on the Fermi function's argument (fd._FD_XMAX) set to 60. For the second set, our script finds the mean squared velocity at each energy in bins of 0.005 meV, on up to eight randomly shifted k-meshes.", "BoltzTraP2 interpolated the bands from 832 k-points that symmetry leaves distinct, and misses further points near the edges by about 1 meV. The crystal's lattice planes lie up to 11.7 Å apart, so each k-point near a band edge was put on a line of 16 across the zone, at right angles to those planes. As a check, the sums were repeated with lines of half as many, and with a Fourier series that is smoother from one line to the next, each time with other random shifts. That changes the given tables of Seebeck coefficients and conductivities by 1% or less, with a coefficient's size taken as at least 86 μV/K and at most 500. Any that it changes by over 5%, or doesn't give, is null, as is an axis's coefficient wherever its conductivity is. So is any mass or power factor that rests on one, or itself changes by over 10%, or whose best doping isn't settled.", "The undoped values hang on the gap, and the coefficient above all on the assumption that electrons and holes have the same relaxation time. At 900 K they hold only for a perfect crystal, since a real one's defects can outnumber so few carriers. At 300 and 600 K so few carriers cross the gap that they aren't given.", "A null Seebeck coefficient at one doping is where the Fermi level would lie over 0.5 eV beyond the gap, which wasn't calculated.", "The highest power factor is sought among the dopings of 10¹⁷ to 10²¹ per cm³ that give the coefficient the carriers' own sign, and leave the Fermi level within 0.5 eV of the gap. At 900 K it is still rising at one of those limits. At 900 K its coefficient is under 100 μV/K in size, so the carriers' own conduction of heat would leave a poor thermoelectric.", "The remaining notes are on the crystal's structure and ground state.", "Learned potentials relaxed some other structures of this formula and put them higher, and DFT didn't calculate them, so one may still be lower."]}, "run_times": {"this_property": ["r²SCAN+SOC single point with band energies, 8 runs (24 atoms, 18 k-points): from 46 s (bands at 28 k-points) to 4.1 min (bands at 136 k-points) on 16 vCPUs, summing to 18 min.", "BoltzTraP2, band interpolation and Boltzmann transport, 3 runs (24 atoms, 15 bands): from 10 s (422 irreducible k-points) to 16 s (832 irreducible k-points) on 4 vCPUs (AMD EPYC), summing to 42 s.", "BoltzTraP2, band interpolation and search for valleys (24 atoms, 15 bands, 156 irreducible k-points): 2 s on 4 vCPUs (AMD EPYC).", "Together these used 4.9 vCPU-hours."]}}